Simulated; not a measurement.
{"formula": "Y2Rh2Al3", "space_group": "C2/m", "property": "orbital make-up of the electronic states", "method": {"name": "r²SCAN, with Löwdin's projections of the states", "program": "our DFT code", "known_error": "In our tests on 61 crystals, our DFT code and VASP agreed within 0.05 eV on a centre and 1 point on a share nine times in ten, but another choice of orbitals often changes a share by 10 to 60% of itself, and typically moves a centre by 0.1 eV, or by 0.3 for an early metal's d and 0.7 for a metal's p."}, "notes": ["Our DFT code projects the states on free atoms' orbitals, made orthogonal by Löwdin's method, and our own script averages over energy, so counts and shares are approximate.", "A shell's centre is the mean energy of the middle 80% of its filled states, over all its element's atoms, and its marks are the means around their 10% and 90% points. Its count includes its share of the bonds, so a formally empty shell has one too.", "Energies are from the Fermi level, and states are counted down to −12 eV, or −17 for Y 4d and Al 3p. A shell may have gaps between its marks, so its centre is a mean and needn't be a level. Weight in a distant band can pull a mark far out, and the centre too.", "Densities of states are of both spins, and are converged to about 5%, except beside narrow peaks and in dips. Those at the Fermi level are averaged over about 0.1 eV, so beside a steep edge they take in its tail.", "The rest of the states lies in shells that aren't named, such as most elements' outer s, or in no orbital, as between the atoms. Most metals' empty p shells aren't projected on, so their neighbours' counts and shares take in part of that weight.", "The d shell of Y is wide enough to take in part of the neighbours' states, so its weight in the filled states and at the Fermi level can be too high."], "structure": {"cell": {"a": 10.157, "b": 4.115, "c": 7.049, "beta": 115.26}, "sites": [["Y", "4i", 0.3571, 0, 0.2277], ["Rh", "4i", 0.3675, 0, 0.7934], ["Al", "2a", 0, 0, 0], ["Al", "4i", 0.1426, 0, 0.4399]], "relaxed_in": "r²SCAN", "starting_structure": "a calculated one from the Alexandria database"}, "values": {"filled_shells": {"Y 4d": {"electrons_per_atom": 2.0, "centre_eV": -2.41, "lower_mark_eV": -5.6, "upper_mark_eV": -0.4}, "Rh 4d": {"electrons_per_atom": 8.5, "centre_eV": -2.87, "lower_mark_eV": -4.4, "upper_mark_eV": -1.5}, "Al 3p": {"electrons_per_atom": 2.2, "centre_eV": -3.03, "lower_mark_eV": -6.2, "upper_mark_eV": -0.6}}, "states_at_the_fermi_level_per_eV_per_atom": 0.46, "mean_states_per_eV_per_atom_in_ranges_from_the_fermi_level": {"−1.5 to 0 eV": 0.53, "−0.3 to 0 eV": 0.46, "0 to 0.3 eV": 0.59, "0 to 1.5 eV": 0.57}, "shares_at_the_fermi_level_percent": {"Y 4d": 36, "Al 3p": 33, "Rh 4d": 18, "the rest": 12}, "states_at_the_fermi_level_per_eV_per_atom_of_its_element": {"Y 4d": 0.59, "Rh 4d": 0.3, "Al 3p": 0.36}}, "ground_state": {"method": "r²SCAN", "program": "our DFT code", "energy_above_hull_meV_per_atom": 21, "magnetic_order": "none"}, "notes_on_the_results": {"notes": ["Within 1.5 eV of the Fermi level the density of states, per eV and atom and averaged over about 0.1 eV, is highest (0.78) at +0.30 eV. Within 1.5 eV of the Fermi level it is lowest (0.41) at +0.90 eV."]}, "run_times": {"this_property": ["Our DFT code, r²SCAN single point with density of states (7 atoms, 10×10×10 k-mesh, 18×18×18 k-mesh for the density of states): 41 s on 16 vCPUs (AMD EPYC)."]}}